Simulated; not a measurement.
{"formula": "Cs2NaLaBr6", "space_group": "Fm-3m", "property": "dielectric response", "method": {"name": "r²SCAN perturbation theory for the field, and r²SCAN+rVV10 finite displacements for the vibrations, at 0 K", "program": "dft", "known_error": "In our tests against measurements, in r²SCAN, electronic permittivities of main-group and closed-shell compounds were typically 4% too high (65 crystals)."}, "notes": ["The indices and the reflectance, at normal incidence, hold well below the gap and above the vibrations, and the polarisability is by Clausius and Mossotti's relation.", "Tensors have x along a and y in the plane of a and b, and a Born tensor is that of the atom at its site's listed position, with a row for each direction of the field.", "The listed frequencies are harmonic, at Γ and transverse, with each degenerate set given once, and a negative one is imaginary. Stability away from Γ wasn't calculated.", "The remaining notes are on the crystal's structure and ground state.", "The gap of a halide in r²SCAN+rVV10 is typically 25 to 35% too narrow, by our tests."], "caution": "Some of these results are doubtful; see the notes after them.", "values": {"static_permittivity": null, "electronic_permittivity": 2.92, "ionic_permittivity": null, "refractive_index": 1.71, "principal_refractive_indices": [1.708, 1.708, 1.708], "birefringence": 0.0, "reflectance_below_the_gap": 0.068, "electronic_polarisability_Å3_per_formula_unit": 35.1, "static_permittivity_tensor": null, "electronic_permittivity_tensor": [[2.92, 0, 0], [0, 2.92, 0], [0, 0, 2.92]], "born_charges_e": [{"site": "Cs", "mean": 1.31}, {"site": "Na", "mean": 1.28}, {"site": "La", "mean": 3.55}, {"site": "Br", "mean": -1.24, "tensor": [[-2.0, 0, 0], [0, -0.86, 0], [0, 0, -0.86]]}], "infrared_active_frequencies_cm-1": [33, 62, 174, 193], "permittivity_that_each_adds": null, "other_optical_frequencies_cm-1": [-25, 32, 37, 67, 146, 181], "highest_polar_longitudinal_frequency_cm-1": 221}, "structure": {"cell": {"a": 11.466}, "sites": [["Cs", "8c", 0.25, 0.25, 0.25], ["Na", "4a", 0, 0, 0], ["La", "4b", 0.5, 0.5, 0.5], ["Br", "24e", 0.2471, 0, 0]], "relaxed_in": "r²SCAN+rVV10", "starting_structure": "a calculated one from the Materials Project"}, "ground_state": {"method": "r²SCAN+rVV10", "program": "dft", "energy_above_hull_meV_per_atom": 24, "magnetic_order": "none"}, "notes_on_the_results": {"notes": ["The static permittivity is too unsure to count as a result. A vibration at Γ is imaginary, at 25i cm⁻¹, so in r²SCAN+rVV10 the crystal would distort, unless zero-point motion or heat holds it. The ions' response holds only at a minimum. Moving the atoms along the vibration at 25i cm⁻¹ would lower the space group to I4/m, R-3 or C2/m, or further, depending on how its components are combined. As calculated, the static permittivity would be 10.9.", "The lowest optical vibration's kinetic energy is 100% Br, and the highest one's 53% Na and 39% Br.", "The structure's symmetry forbids piezoelectricity."]}, "run_times": {"this_property": ["r²SCAN+rVV10 finite-difference Γ-point phonons with their ground state (10 atoms, 3×3×3 k-mesh): 17 s on 16 vCPUs (AMD EPYC).", "r²SCAN DFPT permittivity and Born charges with their ground state (10 atoms, 3×3×3 k-mesh, further k-points of its own for the field's response): 17 s on 4 vCPUs (AMD EPYC).", "Together these used 5.7 vCPU-minutes."]}}